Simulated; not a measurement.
{"title": "A matched pair for the selective deposition of Ru: Ru(tmm)(CO)₃, with aniline as the inhibitor, on oxidised Mo and on SiO₂", "precursor": "Ru(tmm)(CO)₃ [tricarbonyl(trimethylenemethane)ruthenium]", "inhibitor": "aniline", "co-reactant": "H₂ [hydrogen]", "series": ["Selective deposition: Ru(tmm)(CO)₃ [tricarbonyl(trimethylenemethane)ruthenium], after aniline, on two surfaces. The first is each member in turn, and the second is amorphous SiO₂ with 4.1 OH per nm²", "Selective deposition: Ru(tmm)(CO)₃ [tricarbonyl(trimethylenemethane)ruthenium], after each inhibitor, on two surfaces. The first is amorphous MoO₃ with 4.1 OH per nm² (a model of molybdenum's native oxide), and the second is amorphous SiO₂ with 4.1 OH per nm²"], "method": "Plane-wave PAW DFT, on periodic slabs. Learned potentials quenched any glass and proposed the poses and paths, and r²SCAN+rVV10 refined the lowest, so it gives the structures, bond lengths and charges. The other functionals' energies are single points on those structures, with hybrids only where the slab has a gap. A lower pose or path may exist, and only a few sorts of first reaction were searched. On a layer those were up to three sorts at what is left of the surface, and one attack on the inhibitor.", "known_errors": "Such calculations failed our test of whether they predict a measured selectivity. A kinetic rule, which we fixed beforehand, turned their energies into a call of growth on one surface, on the other, or with no selectivity. It was right for 22 of 50 published cases (44%), where always saying “no selectivity” is right for 25. Of the 25 selective cases it got 6 and had 3 backwards, and it called 9 of the other 25 selective. Where all the functionals agreed it was right for 19 of 38. On 24 further cases it got 11, as does that same guess. This tests the slabs, the energies and that rule together, and says nothing of any one energy's accuracy. The simpler comparisons of rates that are given here weren't tested themselves, and neither they nor the methods' agreement should be read as a forecast of whether or where a film grows. Each surface is one small, ideal patch, which is taken to stay as it is. A rate is that of the most reactive site that was found, however scarce, so a face with few such sites can seem as reactive as one with many. Steps, grain boundaries, dirt, later reactions, the precursor's decomposition in the gas and the growth of nuclei are left out, so a ratio of first steps' rates isn't a film's selectivity. This method's transition states missed our check against measurements: r²SCAN+rVV10 put 18 of 19, mostly of small molecules on silicon and metals, lower against the gas than experiments do, and was off by 0.38 eV on average (76% of their mean size, or 3.7 decades in a rate at 250 °C), and rev-vdW-DF2 by 0.30 eV (59%). A second check judged r²SCAN+rVV10's mean errors by pass marks that we fixed beforehand. Its measurements are mostly of small molecules, and its desorptions mostly of weakly bound ones, near 200 K. The 55 free-energy barriers to desorption from metals were 22% off, mostly too high, which passes, but is no better than guessing one value for all (rev-vdW-DF2 was 30% off, mostly too low, and misses). Without Au and Ag r²SCAN+rVV10's error is 32%, which would miss. The 31 on bare oxides and graphite were 18% off, which passes (rev-vdW-DF2 was 29% off, and misses). The 20 prefactors of desorption were 1.5 decades off, mostly too high, which only just passes, but is no better than guessing one value for all. The 16 free-energy barriers to a first reaction on metals were 26% off, mostly too low, which misses (rev-vdW-DF2 was 26% off, mostly too low, and misses). The 14 free-energy barriers to a layer's decomposition on metals were 51% off, mostly too high, which misses, and is no better than guessing one value for all (rev-vdW-DF2 was 50% off, and misses). The worst was four times too high, in a perfect layer that left its fragments no free site, and 3 more layers gave no value. The 10 chances that a precursor reacts at a collision were 4.2 decades off, too high in 8, which misses, and is no better than guessing one value for all (rev-vdW-DF2 was 4.0 decades off, too high in 8, and misses). About half of those references are our estimates from the dose that saturates a face, whereas the calculation is for its best site. The 12 chances that H₂ or CH₄ reacts at a collision with a metal were 1.6 decades off, too high in 12, which passes (rev-vdW-DF2 was 1.0 decades off, too high in 10, and passes). The 43 full layers' densities were 27% off, which misses. On metals the outcome was right for 42 of 43 molecules that react on heating, and 18 of 27 that leave whole, which misses. Another 5 of its slowest cases hadn't ended. No rate was checked for a precursor of Mo, Ru or Hf, on a native oxide, or for any precursor on a layer. The SiO₂ slab isn't in its lowest form. The values here count from the slab as it was prepared, unless they say otherwise.", "definitions": "Energies are electronic ones, in eV, with no zero-point term. A binding energy, a top and a reaction energy count from the surface and the molecule apart, and are negative where they lie lower. A reaction's top is its highest saddle, or what stands in for one, and its products may lie higher still. Its barrier is that top above the whole molecule's bound state, as it's given. No barrier was searched between that state and the gas or a path's start, so the desorption barrier is taken as the binding's size. A reaction's values are those of the site where its path was followed, and its product may lie lower at another. A table of the fastest reaction's rates takes each method's own fastest at each temperature. But on a layer each reaction's way in from the gas was followed too, and gives the top where it's the harder step. A layer's loss counts from the intact layer, with any co-reactant apart. It's that of one of the better-held molecules, so a weaker one may go sooner, and the last ones later. A method that has no value for it is given r²SCAN+rVV10's in the fates. Those and the uptakes are a freshly dosed layer's, before any co-reactant. A star marks what is bound to the surface, and ·H a molecule or ligand that has taken up a hydrogen.", "rates": {"about": "Rates are by transition-state theory, from each named method's energies on r²SCAN+rVV10's structures, with a value for each temperature. The spread is the range of the methods' logarithms. rev-vdW-DF2 and optB88-vdW are close kin, so their agreement shows little. Gases are ideal, with their translation, rigid rotation, symmetry number and spin. Calculated vibrations are r²SCAN+rVV10's harmonic ones, of the whole molecule and of the surface's light atoms that it engages. A small imaginary one counts as real, and any under 50 cm⁻¹ is raised to that. Estimated vibrations come from a rule of ours, which turns a gas's rigid motions into soft vibrations and is fitted to calculated ones, so their prefactors are only typical ones. On 919 calculated states, most of them outside that fit, it misses the free energy's thermal part by 12% on average (about 13-fold in a rate at 280 °C), and by far more with bulky ligands, so it's shifted to match a like calculated state where there is one. For a bulky precursor that is bonded or reacting on an insulator's layer, that shift instead comes from fits of ours to how tightly its structure is held, made on about 4,000 calculated states. With each face left out in turn, they miss those states' thermal part by 5% on average (about threefold in a rate at 250 °C). They're less sure in the most crowded states, and at a top that is no saddle. Every site is taken to cover 0.2 nm², to match the calculated one, to ignore its neighbours and to trap each molecule that strikes it while it's empty. Desorption follows from that by detailed balance. “At once” marks a constant over kT/h, about 10¹³ s⁻¹, where this theory fails and no spread is given. A reaction's rate is how fast an unreacted site is converted for good, if that were its only reaction. A product can fall back until its by-product leaves, or until a further step uses it up, which is assumed to take a second. Only the time that a site spends unreacted is counted, so a rate can exceed that step's. A reaction with no barrier, whose product lies below the bound molecule, is taken straight from the gas, with no wait as that molecule, so its rate is an upper limit. A layer's group that leaves as a molecule counts as lost only once it's in the gas. The rate includes the wait for a molecule, so it can't exceed the collisions, and methods that all reach that limit may still differ on the barrier. Tunnelling, other conformers and a weakly bound molecule's free gliding are left out, so the spread isn't the whole error. These are single steps on an ideal face, and not rates of growth.", "celsius": [150, 250, 350], "pressures_Pa": {"precursor": 10, "inhibitor": 100, "co-reactant": 100}}, "surfaces": {"oxidised Mo": {"is": "amorphous MoO₃ with 4.1 OH per nm² (a model of molybdenum's native oxide)", "note": "This is one patch of 1.5 nm² of one glass, whose sites differ from each other and from other patches'. It has a hollow about 5 Å deep. All of its Mo is Mo(VI), where a real native oxide has lower oxides and the metal beneath it, which can take or give electrons.", "slab's_band_edges_from_the_vacuum_eV": {"r²SCAN+rVV10": {"highest_filled": -8.36, "lowest_empty": -6.07}, "HSE06-D3(BJ)": {"highest_filled": -9.15, "lowest_empty": -5.84}}}, "SiO₂": {"is": "amorphous SiO₂ with 4.1 OH per nm²", "note": "This is one patch of 1.5 nm² of one glass, whose sites differ from each other and from other patches'. It has strained small rings, and hollows about 5 Å deep.", "its_form_here": "These are the values of another form of the surface, 0.02 eV below the prepared one in r²SCAN+rVV10, to which it relaxed once a molecule was taken off.", "slab's_band_edges_from_the_vacuum_eV": {"r²SCAN+rVV10": {"highest_filled": -7.92, "lowest_empty": -1.73}, "HSE06-D3(BJ)": {"highest_filled": -8.86, "lowest_empty": -1.55}}}}, "precursor_on_the_clean_surfaces": {"oxidised Mo": {"cell": "1.46 nm², 105 atoms before the gas, 1×1 k-points and 540 eV", "doubts": ["Some of these results are doubtful; see the notes after them."], "whole_molecule": {"held_by": "1 hydrogen bond between its O and the face's H", "shortest_distances_Å": {"its O to the face's H": 2.04}, "bader_charge_of_the_bound_molecule_e": 0.03, "binding_energy_eV": {"r²SCAN+rVV10": -0.77, "rev-vdW-DF2": -0.65, "optB88-vdW": -0.91, "HSE06-D3(BJ)": -0.72, "spread": "0.26 eV (34%)"}, "vibrations": "calculated", "desorption": {"log10_prefactor_per_second_at_250_C": 17.3, "log10_rate_constant_per_second": {"r²SCAN+rVV10": [9.4, 10.9, 11.9], "rev-vdW-DF2": [10.8, 12.0, 12.9], "optB88-vdW": [7.7, 9.6, 10.8], "HSE06-D3(BJ)": [10.0, 11.4, 12.4], "spread": [3.1, 2.4, 2.1]}}}, "fastest_reaction_by_r²SCAN+rVV10_at_250_C": {"equation": "O–H* + Ru(tmm)(CO)₃ → O–Ru(CO)₃(tmm·H)*", "doubts": ["Some of these results are doubtful; see the notes after them."], "sort": "addition of the face's O–H to its tmm ligand and its Ru", "lengths_at_its_top_Å": {"O–H, parting": 1.34, "H–C, forming": 1.38, "Ru–O, forming": 3.14}, "bader_charge_of_the_gas's_atoms_at_its_end_e": 0.81, "reaction_energy_eV": {"r²SCAN+rVV10": -1.53, "rev-vdW-DF2": -1.27, "optB88-vdW": -1.55, "HSE06-D3(BJ)": -1.53, "ωB97M-V": -1.63, "spread": "0.36 eV (24%)"}, "vibrations": "calculated", "log10_prefactor_per_second_at_250_C": 12.9, "notes_on_the_results": {"doubts": ["Its reaction energy is that of a lower form of the product, to which no way was calculated."]}}, "other_reactions": [{"equation": "Ru(tmm)(CO)₃ → C₇H₅O₃Ru* + H*, by C–H scission", "r²SCAN+rVV10": {"reaction_energy_eV": -1.22}, "notes_on_the_results": {"doubts": ["No path was found."]}}, {"equation": "Ru(tmm)(CO)₃ → Ru(tmm)(CO)₂* + CO", "doubts": ["Its top is the highest structure on the lowest way through all that DFT's search calculated, and may be no true saddle."], "r²SCAN+rVV10": {"reaction_energy_with_the_by_product_in_the_gas_eV": 0.41}}], "notes_on_the_results": {"doubts": ["D3's coefficients for Mo switch near these structures, by a step of about 0.18 eV for each such atom, so HSE06-D3(BJ)'s values are less sure."]}}, "SiO₂": {"cell": "1.45 nm², 101 atoms before the gas, 1×1 k-points and 540 eV", "whole_molecule": {"held_by": "1 hydrogen bond between its O and the face's H", "shortest_distances_Å": {"its O to the face's H": 2.04}, "bader_charge_of_the_bound_molecule_e": 0.04, "binding_energy_eV": {"r²SCAN+rVV10": -0.86, "rev-vdW-DF2": -0.73, "optB88-vdW": -1.06, "HSE06-D3(BJ)": -0.93, "ωB97M-V": -0.89, "spread": "0.33 eV (38%)"}, "vibrations": "calculated", "desorption": {"log10_prefactor_per_second_at_250_C": 17.6, "log10_rate_constant_per_second": {"r²SCAN+rVV10": [8.8, 10.5, 11.6], "rev-vdW-DF2": [10.3, 11.7, 12.7], "optB88-vdW": [6.3, 8.5, 9.9], "HSE06-D3(BJ)": [7.9, 9.8, 11.0], "ωB97M-V": [8.4, 10.2, 11.4], "spread": [4.0, 3.2, 2.8]}}}, "fastest_reaction_by_r²SCAN+rVV10_at_250_C": {"equation": "O–H* + Ru(tmm)(CO)₃ → O–Ru(CO)₃(tmm·H)*", "doubts": ["Some of these results are doubtful; see the notes after them."], "sort": "addition of the face's O–H to its tmm ligand and its Ru", "lengths_at_its_top_Å": {"O–H, parting": 1.51, "H–C, forming": 1.3, "Ru–O, forming": 3.41}, "bader_charge_of_the_gas's_atoms_at_its_end_e": 0.73, "reaction_energy_eV": {"r²SCAN+rVV10": -1.23, "rev-vdW-DF2": -1.05, "optB88-vdW": -1.39, "HSE06-D3(BJ)": -1.19, "ωB97M-V": -1.33, "spread": "0.34 eV (28%)"}, "vibrations": "calculated", "log10_prefactor_per_second_at_250_C": 12.0, "notes_on_the_results": {"doubts": ["By r²SCAN+rVV10 at 250 °C its product mostly falls back, so its rate rests on the assumed further step, and would be higher if that is quicker.", "Its reaction energy is that of a lower form of the product, to which no way was calculated."]}}, "other_reactions": [{"equation": "Ru(tmm)(CO)₃ → Ru(tmm)(CO)₂* + CO", "doubts": ["Some of these results are doubtful; see the notes after them."], "r²SCAN+rVV10": {"reaction_energy_with_the_by_product_in_the_gas_eV": 0.93}, "notes_on_the_results": {"doubts": ["Its saddle is very loose, or another motion's."]}}]}}, "inhibitor_on_the_clean_surfaces": {"oxidised Mo": {"cell": "1.46 nm², 105 atoms before the gas, 1×1 k-points and 540 eV", "doubts": ["Some of these results are doubtful; see the notes after them."], "whole_molecule": {"held_by": "its charge, as an ion, with 3 hydrogen bonds between its H and the face's O", "shortest_distances_Å": {"its H to the face's O": 1.95}, "bader_charge_of_the_bound_molecule_e": 0.94, "binding_energy_eV": {"r²SCAN+rVV10": -1.13, "rev-vdW-DF2": -0.85, "optB88-vdW": -1.13, "HSE06-D3(BJ)": -1.36, "spread": "0.51 eV (45%)"}, "vibrations": "calculated", "desorption": {"log10_prefactor_per_second_at_250_C": 16.6, "log10_rate_constant_per_second": {"r²SCAN+rVV10": [4.3, 6.7, 8.3], "rev-vdW-DF2": [7.7, 9.4, 10.5], "optB88-vdW": [4.4, 6.7, 8.3], "HSE06-D3(BJ)": [1.6, 4.5, 6.4], "spread": [6.1, 4.9, 4.1]}}}, "fastest_reaction_by_r²SCAN+rVV10_at_250_C": {"equation": "aniline → C₆H₇N(H)*, with what it took from the face in brackets", "doubts": ["Some of these results are doubtful; see the notes after them."], "sort": "a reaction in which the face's O–H bond parts", "bader_charge_of_the_gas's_atoms_at_its_end_e": 0.34, "reaction_energy_eV": {"r²SCAN+rVV10": -1.18, "rev-vdW-DF2": -1.12, "optB88-vdW": -1.27, "HSE06-D3(BJ)": -1.12, "ωB97M-V": -0.95, "spread": "0.32 eV (27%)"}, "vibrations": "calculated", "notes_on_the_results": {"doubts": ["No barrier was found on the path to its product. By r²SCAN+rVV10 at 250 °C its product mostly falls back, so its rate rests on the assumed further step, and would be higher if that is quicker."]}}, "other_reactions": [{"equation": "aniline → NHPh* + H*, by N–H scission", "doubts": ["Some of these results are doubtful; see the notes after them."], "r²SCAN+rVV10": {"reaction_energy_eV": -0.55}, "notes_on_the_results": {"doubts": ["At 250 °C its product mostly falls back.", "The total spin changes on its way, and that crossing wasn't calculated."]}}, {"equation": "OH* + aniline → NHPh* + H₂O"}], "notes_on_the_results": {"doubts": ["In r²SCAN+rVV10 both the bound molecule and the face have gained spin, so an electron has probably moved between them, and the binding includes that.", "The bound molecule is an ion, with a Bader charge of +0.9 e and no bond to the face.", "D3's coefficients for Mo switch near these structures, by a step of about 0.18 eV for each such atom, so HSE06-D3(BJ)'s values are less sure."]}}, "SiO₂": {"cell": "1.45 nm², 101 atoms before the gas, 1×1 k-points and 540 eV", "whole_molecule": {"held_by": "1 hydrogen bond between its N and the face's H", "shortest_distances_Å": {"its N to the face's H": 1.73}, "bader_charge_of_the_bound_molecule_e": 0.11, "binding_energy_eV": {"r²SCAN+rVV10": -1.13, "rev-vdW-DF2": -1.03, "optB88-vdW": -1.3, "HSE06-D3(BJ)": -1.16, "ωB97M-V": -1.17, "spread": "0.27 eV (24%)"}, "vibrations": "calculated", "desorption": {"log10_prefactor_per_second_at_250_C": 17.4, "log10_rate_constant_per_second": {"r²SCAN+rVV10": [5.1, 7.5, 9.0], "rev-vdW-DF2": [6.3, 8.5, 9.9], "optB88-vdW": [3.1, 5.8, 7.7], "HSE06-D3(BJ)": [4.7, 7.2, 8.8], "ωB97M-V": [4.7, 7.1, 8.7], "spread": [3.2, 2.7, 2.2]}}}, "fastest_reaction_by_r²SCAN+rVV10_at_250_C": {"equation": "OH* + aniline → NHPh* + H₂O", "doubts": ["Some of these results are doubtful; see the notes after them."], "sort": "condensation of its N–H with the face's O–H group", "lengths_at_its_top_Å": {"N–H, parting": 1.34, "O–H, parting": 1.34, "Si–N, forming": 1.85, "H–O, forming": 1.18}, "desorption_barrier_of_the_by_product_eV": {"r²SCAN+rVV10": 0.5, "rev-vdW-DF2": 0.38, "optB88-vdW": 0.46, "HSE06-D3(BJ)": 0.39, "ωB97M-V": 0.47, "spread": "0.12 eV (24%)"}, "vibrations": "calculated", "log10_prefactor_per_second_at_250_C": 11.8, "notes_on_the_results": {"doubts": ["An approximate top stands in for its transition state, so its rate is rough.", "Its top is a saddle that a separate search of ours found, and wasn't converged again here."]}}, "other_reactions": [{"equation": "aniline → NHPh* + H*, by N–H scission, opening one of the face's Si–O bonds", "r²SCAN+rVV10": {"reaction_energy_eV": -0.46}, "notes_on_the_results": {"doubts": ["At 250 °C its product mostly falls back."]}}]}}, "inhibitor_layers": {"oxidised Mo": {"form": "a layer of C₆H₆N from aniline, held by N–Mo bonds, in place of some of the face's OH (aniline + OH* → C₆H₆N* + H₂O)", "doubts": ["Some of these results are doubtful; see the notes after them."], "molecules_in_the_cell": 4, "molecules_per_nm2": 2.7, "height_Å": 3.8, "bonds_to_the_face": {"N–Mo": {"for_each_molecule": 1.2, "mean_Å": 2.06}}, "hydrogen_bonds": {"its N–H to the face's O": {"for_each_molecule": 0.5, "mean_Å": 2.07}}, "share_of_the_face_hidden_from_above": 0.7, "widest_opening_from_above_Å": 3.8, "widest_opening_with_one_missing_Å": 5.6, "face's_protons_left_in_the_cell": {"O–H": 2}, "energy_of_adding_the_first_eV": {"r²SCAN+rVV10": -0.11, "rev-vdW-DF2": -0.1, "optB88-vdW": -0.19, "HSE06-D3(BJ)": -0.26, "spread": "0.16 eV (145%)"}, "loss_by_heat": {"equation": "C₆H₆N* + H* → aniline", "doubts": ["The step C₆H₆N* + H* → aniline uses up a cell's 2 remaining acidic H, so by itself it can take at most 2 of its 4 molecules, and only thins the layer.", "Some of these results are doubtful; see the notes after them."], "reaction_energy_with_the_by_product_in_the_gas_eV": {"r²SCAN+rVV10": 0.67, "rev-vdW-DF2": 0.75, "optB88-vdW": 0.93, "HSE06-D3(BJ)": 0.5, "spread": "0.43 eV (64%)"}, "vibrations": "calculated and estimated", "log10_rate_per_molecule_per_second": {"r²SCAN+rVV10": [5.3, 6.9, 8.0], "rev-vdW-DF2": [6.4, 7.8, 8.7], "optB88-vdW": [5.7, 7.2, 8.2], "HSE06-D3(BJ)": [2.5, 4.6, 6.0], "spread": [3.9, 3.2, 2.7]}, "notes_on_the_results": {"doubts": ["A constrained structure stands in for its transition state, so its rate is rough.", "D3's coefficients for Mo switch near these structures, by a step of about 0.18 eV for each such atom, so HSE06-D3(BJ)'s values are less sure."]}}, "loss_by_H₂": {"equation": "C₆H₆N* + H₂ → aniline + H*", "doubts": ["Some of these results are doubtful; see the notes after them."], "reaction_energy_with_the_by_product_in_the_gas_eV": {"r²SCAN+rVV10": 1.18, "rev-vdW-DF2": 1.18, "optB88-vdW": 1.42, "HSE06-D3(BJ)": 1.04, "spread": "0.38 eV (32%)"}, "vibrations": "calculated", "log10_rate_per_molecule_per_second": {"r²SCAN+rVV10": [-18.1, -13.9, -11.1], "rev-vdW-DF2": [-18.1, -13.9, -11.1], "optB88-vdW": [-18.3, -14.1, -11.2], "HSE06-D3(BJ)": [-20.0, -15.5, -12.4], "spread": [1.9, 1.6, 1.3]}, "notes_on_the_results": {"doubts": ["Another proposed path, which might be lower, came to nothing in DFT.", "D3's coefficients for Mo switch near these structures, by a step of about 0.18 eV for each such atom, so HSE06-D3(BJ)'s values are less sure."]}}, "notes_on_the_results": {"doubts": ["By r²SCAN+rVV10 this form wouldn't be taken up in 100 s at 100 Pa and then stay for a second, between 100 and 300 °C, so the layer may not form.", "D3's coefficients for Mo switch near these structures, by a step of about 0.18 eV for each such atom, so HSE06-D3(BJ)'s values are less sure."]}}, "SiO₂": {"form": "a layer of C₆H₆N from aniline, held by N–Si bonds, in place of some of the face's OH (aniline + OH* → C₆H₆N* + H₂O)", "molecules_in_the_cell": 5, "molecules_per_nm2": 3.4, "height_Å": 3.9, "bonds_to_the_face": {"N–Si": {"mean_Å": 1.7}}, "hydrogen_bonds": {"the face's O–H to its N": {"for_each_molecule": 0.2, "mean_Å": 1.78}, "its N–H to the face's O": {"for_each_molecule": 0.2, "mean_Å": 2.17}}, "share_of_the_face_hidden_from_above": 0.81, "widest_opening_from_above_Å": 3.2, "widest_opening_with_one_missing_Å": 4.3, "energy_of_adding_the_first_eV": {"r²SCAN+rVV10": 0.11, "rev-vdW-DF2": 0.12, "optB88-vdW": -0.07, "HSE06-D3(BJ)": -0.05, "ωB97M-V": 0.0, "spread": "0.19 eV (173%)"}, "notes_on_the_results": {"doubts": ["By r²SCAN+rVV10 this form wouldn't be taken up in 100 s at 100 Pa and then stay for a second, between 100 and 300 °C, so the layer may not form.", "At 200 °C, with the inhibitor at 100 Pa and what it gives off at 0.1 Pa, this layer's free energy is about 0.4 eV a cell above that of a layer of 1 molecule, by r²SCAN+rVV10 and a lone molecule's thermal terms. So it would fill only with more of the inhibitor, or less of that gas."]}}}, "precursor_on_a_full_layer": {"oxidised Mo": {"note": "These take the layer as given, though r²SCAN+rVV10 doesn't show it to stay at 150 or 250 or 350 °C.", "cell": "1.46 nm², with 149 atoms in the slab and its layer, 1×1 k-points and a cutoff of 540 eV", "doubts": ["Some of these results are doubtful; see the notes after them."], "not_searched": ["The clean face's reaction Ru(tmm)(CO)₃ → C₇H₅O₃Ru* + H*, by C–H scission wasn't searched here.", "The products of an attack at a lone pair of the inhibitor's N didn't keep their bonds as DFT relaxed them."], "whole_molecule": {"held_by": "no bond or hydrogen bond, going by distances", "shortest_distances_Å": {"its H to the face's O": 2.3}, "height_of_its_Ru_above_the_undisturbed_layer's_highest_heavy_atom_Å": -1.2, "bader_charge_of_the_bound_molecule_e": 0.01, "binding_energy_eV": {"r²SCAN+rVV10": -0.78, "rev-vdW-DF2": -0.69, "optB88-vdW": -1.03, "HSE06-D3(BJ)": -0.86, "spread": "0.34 eV (44%)"}, "vibrations": "estimated", "desorption": {"log10_prefactor_per_second_at_250_C": 17.6, "log10_rate_constant_per_second": {"r²SCAN+rVV10": [9.6, 11.2, 12.2], "rev-vdW-DF2": [10.6, 12.0, 12.9], "optB88-vdW": [6.6, 8.7, 10.1], "HSE06-D3(BJ)": [8.6, 10.3, 11.5], "spread": [4.0, 3.3, 2.8]}}}, "notes_on_the_results": {"doubts": ["D3's coefficients for Mo switch near these structures, by a step of about 0.18 eV for each such atom, so HSE06-D3(BJ)'s values are less sure."]}}, "SiO₂": "It wasn't calculated, since this layer isn't shown to stay at any of these temperatures, by any of the methods."}, "precursor_on_a_layer_with_one_molecule_missing": {"oxidised Mo": {"note": "These take the layer as given, though r²SCAN+rVV10 doesn't show it to stay at 150 or 250 or 350 °C.", "cell": "1.46 nm², with 138 atoms in the slab and its layer, 1×1 k-points and a cutoff of 540 eV", "doubts": ["Some of these results are doubtful; see the notes after them."], "not_searched": ["The clean face's reaction Ru(tmm)(CO)₃ → C₇H₅O₃Ru* + H*, by C–H scission wasn't searched here."], "whole_molecule": {"held_by": "hydrogen bonding of its O to the face's H", "shortest_distances_Å": {"its O to the face's H": 1.98}, "height_of_its_Ru_above_the_undisturbed_layer's_highest_heavy_atom_Å": -1.8, "bader_charge_of_the_bound_molecule_e": 0.02, "binding_energy_eV": {"r²SCAN+rVV10": -0.99, "rev-vdW-DF2": -0.86, "optB88-vdW": -1.22, "HSE06-D3(BJ)": -1.09, "spread": "0.36 eV (36%)"}, "vibrations": "estimated", "desorption": {"log10_prefactor_per_second_at_250_C": 17.6, "log10_rate_constant_per_second": {"r²SCAN+rVV10": [7.0, 9.1, 10.4], "rev-vdW-DF2": [8.7, 10.4, 11.5], "optB88-vdW": [4.4, 6.9, 8.6], "HSE06-D3(BJ)": [5.9, 8.1, 9.6], "spread": [4.3, 3.5, 2.9]}}}, "notes_on_the_results": {"doubts": ["D3's coefficients for Mo switch near these structures, by a step of about 0.18 eV for each such atom, so HSE06-D3(BJ)'s values are less sure."]}}, "SiO₂": "It wasn't calculated, since this layer isn't shown to stay at any of these temperatures, by any of the methods."}, "comparison": {"about": "These are calculated steps on ideal slabs, and no forecast of whether or where a film grows, even where the methods agree. A rule that we built on such steps called 22 of 50 published cases of selective deposition rightly (44%), where always saying “no selectivity” gets 25. What follows comes from the same states as the rates above. The precursor's uptake is how often an empty site gains it for at least a second. Where the bound molecule stays that long, every collision is assumed to count, less any that a calculated saddle before that state turns back. Otherwise it's the collisions times the chance of its likeliest reaction that leaves its central atom there. It has a range where a product can fall back or carry that atom off, or where the whole molecule, if it ignored its neighbours, would fill most sites but leaves within a second, as the further step that uses that state up takes a second or no time. Where r²SCAN+rVV10 has a by-product leave within that second, its calculated exit is the further step, and gives no range. By our own criterion the inhibitor stays where a lone molecule takes the layer's form within 100 s at 100 Pa, and then can't return to the gas within a second. A form that loses an H to a metal, or an acidic one to a bare metallic nitride's N or a metal's adsorbed O (whose hop to the metal is assumed), stays instead unless it's over 0.2 eV uphill in free energy, with that H adsorbed or gone as H₂ at 0.1 Pa, and always where we lack the H's energy. The layer is then taken to be complete, unless heat removes one of its molecules, or takes one over the top of a scission on a metal (other than a β hydrogen's), within a second, which may only thin it, and the precursor then has no rate. Nor has it where a form that wouldn't last crosses such a top, or loses one of two fragments other than H, sooner than it returns to the gas. Otherwise, where no form stays the surface is taken to be clean, though a few molecules may still break there, and where only another form does, whose layer wasn't calculated, the precursor has no rate. A layer is full by our own cut-off on what a further molecule gains, and a missing molecule's site is as it was before the inhibitor came. Further bonds, cross-links and reactions of a molecule's leftover ligands are left out, and only a few sorts of loss were searched. A form that has given off a by-product is assumed not to return, though on a hydroxylated oxide it might, by taking a neighbouring OH's proton.", "the_inhibitor's_fate": {"oxidised Mo": {"r²SCAN+rVV10": ["reacts too slowly to stay", "reacts too slowly to stay", "reacts too slowly to stay"], "rev-vdW-DF2": ["reacts too slowly to stay", "reacts too slowly to stay", "reacts too slowly to stay"], "optB88-vdW": ["reacts too slowly to stay", "reacts too slowly to stay", "is thinned by heat"], "HSE06-D3(BJ)": ["reacts too slowly to stay", "reacts too slowly to stay", "reacts too slowly to stay"]}, "SiO₂": {"r²SCAN+rVV10": ["reacts too slowly to stay", "reacts too slowly to stay", "reacts too slowly to stay"], "rev-vdW-DF2": ["reacts too slowly to stay", "reacts too slowly to stay", "reacts too slowly to stay"], "optB88-vdW": ["reacts too slowly to stay", "reacts too slowly to stay", "reacts too slowly to stay"], "HSE06-D3(BJ)": ["reacts too slowly to stay", "reacts too slowly to stay", "reacts too slowly to stay"], "ωB97M-V": ["reacts too slowly to stay", "reacts too slowly to stay", "reacts too slowly to stay"]}}, "log10_of_the_precursor's_uptake_on_oxidised Mo_over_that_on_SiO₂": {"without the inhibitor": {"r²SCAN+rVV10": [2.4, 2.9, "0.5 to 4.7"], "rev-vdW-DF2": [1.7, "0.9 to 2.7", "-1.0 to 5.1"], "optB88-vdW": [-0.1, "0.0 to 1.7", "-1.5 to 3.8"], "HSE06-D3(BJ)": [2.7, "2.1 to 3.6", "0.1 to 5.5"], "spread": [2.8, 2.9, 2.0]}}, "at_250_C": {"the inhibitor": "By r²SCAN+rVV10, on oxidised Mo the inhibitor reacts too slowly to stay, and on SiO₂ it reacts too slowly to stay. On oxidised Mo the inhibitor would react in about 10^3.0 s, so a longer dose or a slightly lower barrier would leave some of it. On SiO₂ the inhibitor would react in about 10^4.9 s, so a longer dose or a slightly lower barrier would leave some of it. On SiO₂ the inhibitor's own barrier is rough, as its top is no saddle.", "without the inhibitor": "By r²SCAN+rVV10, on oxidised Mo the precursor is taken up by reacting (O–H* + Ru(tmm)(CO)₃ → O–Ru(CO)₃(tmm·H)*), at about 10^-1 s⁻¹. On oxidised Mo a reaction whose path wasn't found could be faster. On SiO₂ the precursor is taken up by reacting (O–H* + Ru(tmm)(CO)₃ → O–Ru(CO)₃(tmm·H)*), at about 10^-4 s⁻¹. Its calculated uptake is at least tenfold faster on oxidised Mo by r²SCAN+rVV10 and HSE06-D3(BJ), but left undecided between the two by rev-vdW-DF2 and optB88-vdW."}}, "run_times": {"about": "Measured hours of all the calculations that this pair draws on, most of which other records share. A card is a GPU.", "programs": ["dft", "dft", "PET-MAD-S 1.6.0", "simple-dftd3 1.7"], "r²SCAN+rVV10": {"core_hours": 2203.24}, "rev-vdW-DF2": {"core_hours": 51.67}, "optB88-vdW": {"core_hours": 63.44}, "HSE06-D3(BJ)": {"core_hours": 281.56, "card_hours": 0.27}, "ωB97M-V": {"core_hours": 61.84, "card_hours": 0.32}, "searches, and other runs": {"core_hours": 522.29, "card_hours": 0.45}}}